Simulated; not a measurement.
{"formula": "K2EuTa5O15", "space_group": "Pbam", "property": "orbital make-up of the electronic states", "method": {"name": "r²SCAN, with Löwdin's projections of the states", "program": "our DFT code", "known_error": "In our tests on 61 crystals, our DFT code and VASP agreed within 0.05 eV on a centre and 1 point on a share nine times in ten, but another choice of orbitals often changes a share by 10 to 60% of itself, and typically moves a centre by 0.1 eV, or by 0.3 for an early metal's d and 0.7 for a metal's p."}, "notes": ["Our DFT code projects the states on free atoms' orbitals, made orthogonal by Löwdin's method, and our own script averages over energy, so counts and shares are approximate.", "A shell's centre is the mean energy of the middle 80% of its filled states, over all its element's atoms, and its marks are the means around their 10% and 90% points. Its count includes its share of the bonds, so a formally empty shell has one too.", "What a shell has below the lowest energy that is counted, as in the 2s bands of N, O and F, is left out, so its count can be short.", "Energies are from the valence-band top, and states are counted down to −12 eV, or −17 for K 3p. A shell may have gaps between its marks, so its centre is a mean and needn't be a level. Weight in a distant band can pull a mark far out, and the centre too.", "The shares of the highest filled and the lowest empty state are means over any states that are degenerate with them. Those within 0.3 eV can differ, since a flatter band nearby can outweigh that state.", "The rest of the states lies in shells that aren't named, such as most elements' outer s, or in no orbital, as between the atoms. Most metals' empty p shells aren't projected on, so their neighbours' counts and shares take in part of that weight.", "The d shell of Eu is wide enough to take in part of the neighbours' states, so its weight in the filled states can be too high.", "These states are calculated without spin–orbit coupling, which would split Eu 4f and Ta 5d.", "The remaining notes are on the crystal's structure and ground state.", "r²SCAN puts Eu's filled 4f levels too high, which narrows the gap of a compound of divalent Eu or closes it, and its volume can be 5% too small. It also binds trivalent Eu too weakly, by about 0.6 eV for each Eu atom beyond its usual error, in our test against measurement.", "Beside the open 4f shell of trivalent Ce, Eu or Yb, the gap in r²SCAN usually opens at the 4f levels, and was 4 to 8 times too narrow in our tests on five oxides.", "r²SCAN can choose the wrong magnetic order, or give one to a crystal that really has none."], "caution": "The crystal's structure or ground state is in some doubt; see the notes after the results.", "values": {"filled_shells": {"K 3p": {"electrons_per_atom": 6.0, "centre_eV": -11.62, "lower_mark_eV": -11.7, "upper_mark_eV": -11.6}, "Eu 5d": {"electrons_per_atom": 1.0, "centre_eV": -3.05, "lower_mark_eV": -5.1, "upper_mark_eV": -1.1}, "Eu 4f": {"electrons_per_atom": 6.3, "centre_eV": -1.14, "lower_mark_eV": -1.8, "upper_mark_eV": -0.4}, "Ta 5d": {"electrons_per_atom": 2.3, "centre_eV": -4.01, "lower_mark_eV": -5.5, "upper_mark_eV": -2.1}, "O 2p": {"electrons_per_atom": 4.9, "centre_eV": -2.53, "lower_mark_eV": -5.0, "upper_mark_eV": -0.7}}, "shares_within_0.3_eV_of_the_valence_band_top_percent": {"O 2p": 81, "Eu 4f": 17, "Ta 5d": 1, "the rest": 1}, "shares_within_0.3_eV_of_the_conduction_band_bottom_percent": {"Eu 4f": 77, "O 2p": 21, "Ta 5d": 1, "the rest": 1}, "shares_of_the_highest_filled_state_percent": {"O 2p": 87, "Eu 4f": 11, "the rest": 1}, "shares_of_the_lowest_empty_state_percent": {"Eu 4f": 85, "O 2p": 13, "Ta 5d": 1, "the rest": 2}, "other_spins_edge_below_the_valence_band_top_eV": 0.1, "other_spins_edge_above_the_conduction_band_bottom_eV": 2.58, "top_and_bottom_have_opposite_spins": false}, "structure": {"cell": {"a": 12.507, "b": 12.631, "c": 3.907}, "sites": [["K", "4g", 0.1651, 0.3258, 0], ["Eu", "2a", 0, 0, 0], ["Ta", "2d", 0, 0.5, 0.5], ["Ta", "4h", 0.074, 0.788, 0.5], ["Ta", "4h", 0.2139, 0.0785, 0.5], ["O", "2c", 0, 0.5, 0], ["O", "4g", 0.0809, 0.8112, 0], ["O", "4g", 0.1921, 0.0729, 0], ["O", "4h", 0.0021, 0.6557, 0.5], ["O", "4h", 0.0686, 0.1479, 0.5], ["O", "4h", 0.1168, 0.947, 0.5], ["O", "4h", 0.1594, 0.4948, 0.5], ["O", "4h", 0.2153, 0.7161, 0.5]], "relaxed_in": "r²SCAN", "starting_structure": "a measured one from the Crystallography Open Database"}, "ground_state": {"method": "r²SCAN", "program": "our DFT code", "energy_above_hull_meV_per_atom": 0, "magnetic_order": "ferromagnetic", "kind_of_order_is_decided_in_this_method": false}, "notes_on_the_results": {"notes": ["The highest energy at which K 3p holds most of the states is −11.53 eV, and the next band begins 5.70 eV above that.", "The remaining notes are on the crystal's structure and ground state.", "The crystal's relaxation began in space group P4/mbm with 46 atoms in the primitive cell, and didn't keep that symmetry.", "Its Eu has a moment of about 6 μB, which marks it as trivalent, or nearly so. The real trivalent ion has no moment in its ground state, since its orbital moment, which is left out here, cancels its spin. r²SCAN also puts its one empty majority-spin 4f level at or just above the Fermi level, which closes any real gap or makes it far too narrow.", "The magnetic order is undecided, since no other order was obtained on this structure."]}, "run_times": {"this_property": ["Our DFT code, r²SCAN single point with density of states (46 atoms, 72 k-points, 350-point k-mesh for the density of states, spin-polarised): 5.2 min on 16 vCPUs (AMD EPYC)."]}}